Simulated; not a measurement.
{"formula": "C26H22N4O6", "space_group": "P-1", "property": "band gap", "method": {"name": "HSE06, without phonons or spin–orbit coupling, but for the values that name the coupling", "program": "dft", "known_error": ""}, "notes": ["Coordinates of k are in the reciprocal axes of the conventional cell."], "values": {"band_gap_eV": 2.67, "gap_type": "direct", "valence_top_at": "zone-boundary point k = (0.5, 0.5, 0.5)", "conduction_bottom_at": "zone-boundary point k = (0.5, 0.5, 0.5)", "least_direct_gap_eV": 2.67, "band_gap_with_spin_orbit_eV": 2.67}, "structure": {"cell": {"a": 7.188, "b": 7.774, "c": 9.765, "alpha": 76.4, "beta": 80.74, "gamma": 85.33}, "sites": [["C", "2i", 0.0014, 0.084, 0.3561], ["C", "2i", 0.1691, 0.9448, 0.5517], ["C", "2i", 0.1715, 0.0299, 0.4087], ["C", "2i", 0.1833, 0.5185, 0.24], ["C", "2i", 0.2299, 0.2791, 0.897], ["C", "2i", 0.2377, 0.2049, 0.7803], ["C", "2i", 0.239, 0.688, 0.2306], ["C", "2i", 0.2609, 0.5425, 0.9978], ["C", "2i", 0.2671, 0.4578, 0.8764], ["C", "2i", 0.284, 0.3104, 0.6446], ["C", "2i", 0.3114, 0.7862, 0.0973], ["C", "2i", 0.3172, 0.4867, 0.6331], ["C", "2i", 0.3242, 0.7127, 0.9796], ["H", "2i", 0.0814, 0.2571, 0.1794], ["H", "2i", 0.1258, 0.4355, 0.3417], ["H", "2i", 0.1958, 0.1986, 1.0033], ["H", "2i", 0.2064, 0.0672, 0.7952], ["H", "2i", 0.2247, 0.7426, 0.3243], ["H", "2i", 0.2929, 0.2578, 0.5502], ["H", "2i", 0.3223, 0.7743, 0.6727], ["H", "2i", 0.3507, 0.5762, 0.5297], ["H", "2i", 0.358, 0.9183, 0.0871], ["H", "2i", 0.3846, 0.7843, 0.8752], ["H", "2i", 0.4428, 0.0332, 0.369], ["O", "2i", 0.0049, 0.8447, 0.7844], ["O", "2i", 0.338, 0.8907, 0.5996], ["O", "2i", 0.3356, 0.0557, 0.3159], ["N", "2i", 0.1926, 0.4476, 0.1273], ["N", "2i", 0.3099, 0.5592, 0.7449]], "relaxed_in": "r²SCAN+rVV10", "starting_structure": "a measured one from the Crystallography Open Database"}, "ground_state": {"method": "r²SCAN+rVV10", "program": "dft", "energy_above_hull_meV_per_atom": 231, "band_gap_eV": 1.74, "magnetic_order": "none"}, "notes_on_the_results": {"notes": ["The valence bands are as high at the zone-boundary point k = (0, 0.5, 0.5), to within 0.01 eV.", "Spin–orbit coupling doesn't change the gap in r²SCAN on this structure, and so is taken not to change HSE06's.", "The remaining notes are on the crystal's structure and ground state.", "Its volume ends 5% smaller than in the measured structure from which it began. The calculation leaves out thermal and zero-point expansion."]}, "run_times": {"this_property": ["HSE06 single point with band energies (58 atoms, 24 k-points, bands at 4 k-points): 54 s on 32 vCPUs (Intel Xeon).", "r²SCAN single point, 2 runs (58 atoms): 5 s (24 k-points) and 23 s (90 k-points) on 16 vCPUs.", "r²SCAN single point with band energies, 2 runs (58 atoms, 24 k-points): 16 s (bands at 108 k-points) and 24 s (bands at 45 k-points) on 16 vCPUs.", "r²SCAN+SOC single point with band energies (58 atoms, 24 k-points, with a search for the band edges over many further k-points): 43 s on 16 vCPUs (Intel Xeon).", "Together these used 58 vCPU-minutes.", "Of these, the runs added for a study of the band edges with spin–orbit coupling (methods run: r²SCAN, r²SCAN+SOC) used 30 vCPU-minutes.", "A calculation may also rest on runs that weren't added for it."]}}